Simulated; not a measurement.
{"formula": "AgNiIrF6", "space_group": "P-31c", "property": "electronic permittivity and Born charges", "method": {"name": "HSE06 perturbation theory, with the ions held, on the structure from r²SCAN+U (U = 2.4 eV on Ni), in its magnetic order", "program": "dft", "known_error": "In our tests of HSE06 on 15 magnetic insulators, beside four in which it gave no value or didn't finish, the electronic permittivity was typically 6% from the measured one, and no crystal's mean error was much over 10%, except in two compounds of Eu, whose values were 20 and 51% too high."}, "notes": ["The indices and the reflectance, at normal incidence, hold well below the gap and above the vibrations, and the polarisability is by Clausius and Mossotti's relation. A single permittivity is a mean over directions, and the single index and the reflectance follow from the mean electronic permittivity. The principal indices are listed lowest first, and the birefringence is their spread.", "Tensors have x along a and y in the plane of a and b, and a Born tensor is that of the atom at its site's listed position, with a row for each direction of the field.", "The structure's stability wasn't tested in HSE06.", "The values leave out spin–orbit coupling.", "The remaining notes are on the crystal's structure and ground state.", "In our tests on five chlorides and bromides, the gap in r²SCAN with a U was up to 1.5 eV too narrow. We have tested no fluoride, whose gap may be several eV too narrow.", "With spin–orbit coupling a gap in r²SCAN+U is usually too narrow, so it needn't be nearer the real one than the gap without.", "r²SCAN+U can choose the wrong magnetic order, or give one to a crystal that really has none."], "caution": "The crystal's structure or ground state is in some doubt; see the notes after the results.", "values": {"electronic_permittivity": 2.57, "refractive_index": 1.6, "principal_refractive_indices": [1.549, 1.627, 1.627], "birefringence": 0.079, "reflectance_below_the_gap": 0.053, "electronic_polarisability_Å3_per_formula_unit": 10.4, "electronic_permittivity_tensor": [[2.65, 0, 0], [0, 2.65, 0], [0, 0, 2.4]], "born_charges_e": [{"site": "Ag", "mean": 1.43, "tensor": [[1.32, -0.06, 0], [0.06, 1.32, 0], [0, 0, 1.66]]}, {"site": "Ni", "mean": 2.12, "tensor": [[2.47, 0, 0], [0, 2.47, 0], [0, 0, 1.42]]}, {"site": "Ir", "mean": 2.62, "tensor": [[2.97, 0, 0], [0, 2.97, 0], [0, 0, 1.91]]}, {"site": "F", "mean": -1.03, "tensor": [[-1.11, -0.36, 0.02], [-0.41, -1.14, -0.49], [-0.02, -0.49, -0.83]]}]}, "structure": {"cell": {"a": 5.334, "c": 10.361}, "sites": [["Ag", "2b", 0, 0, 0], ["Ni", "2c", "1/3", "2/3", 0.25], ["Ir", "2d", "2/3", "1/3", 0.25], ["F", "12i", -0.0001, 0.3557, 0.6482]], "relaxed_in": "r²SCAN+U (U = 2.4 eV on Ni)", "starting_structure": "a calculated one from the Alexandria database"}, "ground_state": {"method": "r²SCAN+U", "program": "dft", "energy_above_hull_meV_per_atom": 51, "magnetic_order": "antiferromagnetic", "kind_of_order_is_decided_in_this_method": false}, "notes_on_the_results": {"notes": ["The remaining notes are on the crystal's structure and ground state.", "The magnetic order is undecided, since the lowest states are too close to rank with confidence.", "The gap depends on the order: in r²SCAN+U and on the same k-points, another state, with a net moment of 2.0 μB per formula unit, has a gap that is 0.05 eV narrower."]}, "run_times": {"this_property": ["HSE06 single point (18 atoms, 32 k-points, spin-polarised): 58 s on 16 vCPUs (Intel Xeon).", "HSE06 DFPT permittivity and Born charges with their ground state (18 atoms, 32 k-points, further k-points of its own for the field's response, spin-polarised): 7.4 min on 32 vCPUs (Intel Xeon).", "Together these used 4.2 vCPU-hours."]}}